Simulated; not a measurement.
{"material": "amorphous In₅₈Sn₄₂ oxide", "family": "amorphous oxide semiconductors", "design": {"base": "In", "second": "Sn", "second_percent": 42, "third": null, "third_percent": 0, "fourth": null, "fourth_percent": 0}, "nominal_atomic_percent": {"In": 21.4, "O": 63.1, "Sn": 15.5}, "method": "One cell of this glass, which learned potentials quenched from the melt and DFT then relaxed. One cell's values scatter about the glass's. Springs kept the hot anions from pairing. So fast a quench leaves more disorder than a real glass has, and the composition may really crystallise or unmix. VASP then calculated the cells in r²SCAN+rVV10 at one k-point, without spin. A cell counts as relaxed if no force is over 0.15 eV/Å. A learned potential proposes how the ions follow a strain or a field, and directions in which it slides are pinned. That can leave one cell's modulus a fifth too high. The moduli are Voigt's averages, an upper bound. Neighbours are counted within 1.32 times the cation's usual distance to its three nearest anions, and their means are over the cations. The mean bond length averages each kind of bond's median. The formation energy is from the elements' crystals and molecules, whose runs had their own cutoff and k-meshes, with no correction. The electrons' responses are plain r²SCAN's. The spectrum is of independent electrons on a finer mesh, with the empty bands raised by HSE06's shift. Tauc's line is fitted where α is 30,000 to 200,000 per cm, and no gap is given where it ends well below the cells' lowest transitions. The index is at 633 nm, from ε∞ in a finite field, with that spectrum's dispersion.", "check_against_measurements": {"summary": "Against measurements on dense films and bulk glasses of oxides and oxynitrides, this method's mean error, and its root-mean-square error in a change, were: density 1% low and 5% (45 cases); Young's modulus 18% low and 21% (29 cases); index 1% high and 3% (34 cases); dielectric constant κ 3% low and 37% (76 cases); Tauc gap 13% low and 23% (31 cases, and 1 with no value). Over amorphous materials of all sorts, they were 1% high and 2% for 50 bond lengths, and 1% high and 13% for 53 coordination numbers. No formation energy or thermal conductivity was compared.", "properties": {"density": {"bar": "met", "least_change_taken_as_resolved": "12%"}, "Young's modulus": {"bar": "missed, with an error in a change of 21% (23% among films), against a bar of 11% and 64% for predicting no change", "least_change_taken_as_resolved": "26%"}, "refractive index": {"bar": "missed, with an error in a change of 4.1% among films, against a bar of 3.5% and 19% for predicting no change", "least_change_taken_as_resolved": "7%"}, "dielectric constant κ": {"bar": "missed, with an error in a change of 37% (45% among films), against a bar of 15% and 90% for predicting no change", "least_change_taken_as_resolved": "57%"}, "mean bond length": {"bar": "missed, with an error in a change of 2.7% among films, against a bar of 2% and 22% for predicting no change", "least_change_taken_as_resolved": "4%"}, "mean coordination number": {"bar": "missed, with an error in a change of 13% (15% among films), against a bar of 10% and 69% for predicting no change", "least_change_taken_as_resolved": "17%"}}}, "atoms_in_the_cell": {"In": 22, "O": 65, "Sn": 16}, "density_g_per_cm3": 6.798, "youngs_modulus_gpa": 120.328, "mean_coordination": 5.789, "mean_bond_length_angstrom": 2.113, "formation_energy_ev_per_atom": -1.766, "bulk_modulus_gpa": 119.459, "shear_modulus_gpa": 45.164, "failures": [], "structure_from_the_learned_potential": {"cubic_cell_side_angstrom": 11.043, "positions_angstrom": {"In": [[4.894, 6.344, 9.872], [0.252, 6.857, 7.203], [8.492, 9.788, 0.878], [10.271, 5.214, 10.507], [6.665, 3.167, 3.418], [3.372, 3.589, 4.589], [3.409, 10.44, 3.758], [5.407, 0.587, 1.564], [8.763, 5.246, 4.976], [5.928, 10.924, 5.676], [7.559, 5.325, 8.22], [10.615, 10.953, 6.709], [2.115, 3.56, 10.419], [8.168, 0.617, 8.673], [6.0, 2.986, 6.872], [0.444, 9.249, 3.501], [2.731, 1.382, 7.159], [7.699, 6.332, 1.163], [6.884, 3.031, 10.765], [2.979, 9.306, 6.924], [5.91, 7.106, 6.309], [10.473, 1.436, 10.904]], "O": [[0.966, 2.456, 6.553], [5.76, 6.358, 2.066], [9.76, 6.81, 5.841], [8.391, 1.546, 10.501], [10.58, 4.45, 3.871], [7.272, 6.637, 9.881], [3.648, 10.468, 0.999], [3.877, 3.272, 6.644], [7.276, 8.333, 1.769], [9.834, 6.074, 1.663], [0.574, 4.431, 1.009], [1.463, 10.718, 7.298], [1.571, 1.218, 0.258], [4.723, 7.214, 4.67], [2.398, 8.901, 4.897], [5.212, 0.594, 10.4], [4.884, 4.23, 3.459], [2.3, 7.335, 7.346], [5.556, 4.709, 0.0], [5.486, 10.04, 3.716], [8.652, 2.41, 3.401], [7.918, 10.436, 5.067], [3.21, 4.911, 9.324], [9.562, 3.59, 6.15], [1.188, 8.412, 1.386], [2.641, 5.619, 2.685], [2.753, 1.983, 9.142], [6.092, 2.545, 1.538], [10.315, 0.882, 4.829], [2.726, 5.423, 5.421], [3.845, 1.325, 2.909], [9.937, 1.444, 8.021], [0.974, 4.945, 7.594], [10.516, 8.123, 8.638], [9.583, 5.086, 8.55], [3.466, 6.525, 0.397], [8.861, 9.859, 7.537], [6.906, 3.385, 8.666], [3.122, 3.299, 1.159], [10.567, 9.259, 5.434], [3.698, 10.649, 8.45], [0.085, 3.216, 9.798], [6.328, 0.621, 7.697], [0.804, 7.161, 3.629], [4.966, 6.0, 7.775], [9.755, 9.99, 2.609], [5.328, 9.094, 7.06], [7.952, 4.856, 3.08], [2.075, 9.423, 10.158], [7.39, 9.835, 9.777], [6.974, 4.948, 6.202], [1.681, 2.687, 3.92], [7.748, 7.472, 7.394], [10.741, 2.11, 1.866], [4.776, 8.494, 10.121], [7.442, 0.167, 1.983], [8.549, 4.271, 0.415], [3.757, 8.338, 2.597], [7.308, 7.63, 4.702], [0.704, 6.663, 10.654], [9.28, 8.042, 10.933], [3.806, 0.174, 5.77], [6.245, 1.973, 5.113], [10.205, 10.423, 10.636], [1.519, 10.973, 3.074]], "Sn": [[2.796, 7.045, 4.144], [3.259, 8.514, 0.614], [8.496, 8.278, 9.07], [0.236, 8.66, 10.52], [10.924, 2.752, 4.851], [10.66, 3.395, 7.832], [3.001, 5.323, 7.419], [1.936, 1.726, 2.173], [8.71, 8.621, 5.783], [8.774, 0.411, 3.531], [3.056, 0.308, 10.245], [0.871, 6.329, 1.737], [4.314, 4.961, 1.622], [9.698, 3.931, 2.146], [5.516, 10.068, 8.981], [5.849, 8.08, 3.171]]}}, "structure_relaxed_by_dft": {"cubic_cell_side_angstrom": 11.011, "positions_angstrom": {"In": [[4.867, 6.309, 9.811], [0.273, 6.837, 7.174], [8.472, 9.787, 0.874], [10.212, 5.223, 10.48], [6.652, 3.273, 3.391], [3.688, 3.029, 4.562], [3.371, 10.354, 3.698], [5.421, 0.574, 1.627], [8.774, 5.247, 4.974], [5.875, 10.908, 5.619], [7.526, 5.319, 8.189], [10.594, 10.964, 6.679], [2.108, 3.607, 10.385], [8.136, 0.627, 8.654], [5.998, 2.932, 6.912], [0.448, 9.195, 3.491], [2.712, 1.332, 7.214], [7.676, 6.348, 1.145], [6.843, 3.002, 10.75], [2.97, 9.26, 6.875], [5.891, 7.067, 6.268], [10.442, 1.44, 10.867]], "O": [[0.971, 2.4, 6.591], [5.746, 6.333, 2.042], [9.719, 6.832, 5.845], [8.359, 1.522, 10.496], [10.563, 4.47, 3.858], [7.258, 6.62, 9.861], [3.654, 10.462, 1.052], [3.882, 3.17, 6.709], [7.216, 8.353, 1.726], [9.789, 6.096, 1.648], [0.527, 4.401, 1.04], [1.443, 10.631, 7.33], [1.533, 1.165, 0.292], [4.687, 7.234, 4.657], [2.376, 8.835, 4.859], [5.222, 0.586, 10.382], [4.842, 4.262, 3.451], [2.342, 7.25, 7.191], [5.493, 4.66, 10.983], [5.47, 10.063, 3.642], [8.579, 2.452, 3.429], [7.888, 10.495, 5.057], [3.17, 4.919, 9.237], [9.564, 3.585, 6.129], [1.178, 8.392, 1.406], [2.619, 5.676, 2.612], [2.76, 1.99, 9.179], [6.039, 2.543, 1.557], [10.32, 0.948, 4.81], [2.847, 5.202, 5.324], [3.808, 1.369, 2.982], [9.904, 1.456, 8.028], [0.973, 4.91, 7.502], [10.511, 8.097, 8.617], [9.555, 5.093, 8.515], [3.462, 6.503, 0.351], [8.841, 9.844, 7.519], [6.95, 3.358, 8.661], [3.077, 3.275, 1.159], [10.513, 9.285, 5.39], [3.678, 10.628, 8.437], [0.084, 3.225, 9.783], [6.311, 0.676, 7.623], [0.763, 7.098, 3.669], [4.996, 5.925, 7.732], [9.728, 9.956, 2.607], [5.312, 9.086, 7.021], [7.947, 4.921, 3.074], [2.086, 9.401, 10.157], [7.367, 9.811, 9.731], [6.976, 4.901, 6.165], [1.731, 2.752, 3.912], [7.697, 7.473, 7.37], [10.66, 2.075, 1.9], [4.773, 8.473, 10.085], [7.466, 0.217, 1.982], [8.506, 4.251, 0.425], [3.762, 8.323, 2.57], [7.27, 7.673, 4.669], [0.715, 6.635, 10.63], [9.255, 8.022, 10.904], [3.749, 0.187, 5.718], [5.929, 2.069, 5.029], [10.18, 10.395, 10.594], [1.494, 10.954, 3.07]], "Sn": [[2.751, 6.9, 4.222], [3.265, 8.483, 0.613], [8.487, 8.258, 9.034], [0.241, 8.636, 10.507], [10.99, 2.806, 4.865], [10.624, 3.394, 7.826], [3.022, 5.194, 7.299], [1.871, 1.749, 2.183], [8.669, 8.643, 5.763], [8.803, 0.46, 3.512], [3.067, 0.322, 10.266], [0.845, 6.309, 1.76], [4.277, 4.945, 1.619], [9.656, 3.924, 2.151], [5.497, 10.039, 8.946], [5.806, 8.064, 3.134]]}}, "run_times": ["melt and quench on the learned potential PET-MAD-S 1.6 (with VASP's single points, to correct its pressure), 6 runs (100 to 103 atoms): 2,515 to 6,695 s each on 16 vCPUs (AMD EPYC, Intel Xeon).", "r²SCAN+rVV10 relaxation in VASP, 6 runs (100 to 103 atoms): 487 to 5,392 s each on 16 vCPUs (AMD EPYC, Intel Xeon).", "r²SCAN response to a field in VASP, 4 runs (103 atoms): 1,199 to 3,203 s each on 16 vCPUs (AMD EPYC, Intel Xeon).", "r²SCAN+rVV10 force constants in VASP, 4 runs (103 atoms): 795 to 1,515 s each on 16 vCPUs (AMD EPYC, Intel Xeon).", "r²SCAN+rVV10 elastic constants in VASP, 6 runs (100 to 103 atoms): 1,418 to 2,544 s each on 16 vCPUs (AMD EPYC, Intel Xeon).", "HSE06 levels in VASP, 4 runs (103 atoms): 260 to 486 s each on 16 vCPUs (AMD EPYC, Intel Xeon).", "r²SCAN optical spectrum in VASP, 4 runs (103 atoms): 1,121 to 2,315 s each on 16 vCPUs (AMD EPYC, Intel Xeon)."]}